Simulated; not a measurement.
{"formula": "Au4Zn2Ga", "space_group": "Cmcm", "property": "Bader charges", "method": {"name": "r²SCAN, with Bader's analysis of the density", "program": "our DFT code", "known_error": "In our tests on over 100 crystals, our DFT code's and VASP's mean charges of an element differed by 0.01 e in the median, and by about 0.3 e at most, in perchlorates, where our DFT code's match a calculation with all the electrons."}, "notes": ["Sites are numbered by element in the order of the structure's list, and are given only where an element's atoms differ by 0.05 e or more.", "A Bader charge is not an oxidation state: in a salt it's usually smaller, and in an alloy it also counts how the atoms share the space.", "Our own script averages the atoms' charges, and gives any maximum of the density on a bond between two like atoms of a non-metal or metalloid to those atoms.", "Electrons between the atoms, as in an electride, count as an atom's unless the density has a maximum there.", "The values leave out spin–orbit coupling.", "The remaining notes are on the crystal's structure and ground state.", "The crystal's structure is within 0.1 Å of space group P6_3/mmc."], "structure": {"cell": {"a": 4.435, "b": 7.595, "c": 13.939}, "sites": [["Au", "4a", 0, 0, 0], ["Au", "4c", 0, 0.3358, 0.25], ["Au", "8f", 0, 0.3301, 0.6331], ["Zn", "8f", 0, 0.335, 0.0594], ["Ga", "4c", 0, 0.0009, 0.25]], "relaxed_in": "r²SCAN", "starting_structure": "a calculated one from the Alexandria database"}, "values": {"mean_charges_e": {"Au": -0.5, "Zn": 0.64, "Ga": 0.7}, "charges_of_unlike_sites_e": {"Au1": -0.54, "Au2": -0.63, "Au3": -0.41}, "mean_basin_volumes_Å3": {"Au": 20.4, "Zn": 11.2, "Ga": 13.6}}, "ground_state": {"method": "r²SCAN", "program": "our DFT code", "energy_above_hull_meV_per_atom": 64, "magnetic_order": "none"}, "run_times": {"this_property": ["Our DFT code, r²SCAN single point with Bader charges (14 atoms, 432 k-points): 26 s on 16 vCPUs (Intel Xeon)."]}}